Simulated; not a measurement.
{"formula": "Nd3Si2S8Br", "space_group": "C2/c", "property": "relaxed structure and formation energy", "method": {"name": "r²SCAN", "program": "our DFT code", "known_error": "On compounds of trivalent lanthanides with 4f in the core in our tests, it missed measured volumes by 1.5% and five formation enthalpies by 0.1 eV per atom on average. Its competing phases and elements may have used any of our builds. Put on one zero, their energies agreed within 0.13 meV per atom in nine of ten, but about one magnetic run in fifty ended in another state."}, "notes": ["The hull is built from a list of measured and predicted phases of these elements, in the same method. Most of those were relaxed by a learned potential and then loosely by DFT, which in a few left the potential's cell as it was.", "A label such as Nd1 counts that element's sites, in the structure's order.", "Our list of phases has no other structure of this formula, so none was compared.", "Nd is calculated as trivalent, with its 4f electrons held in the core, so their moment and levels are left out. Its PAW file is pslibrary's, regenerated with an added f projector that was set by agreement with VASP.", "Holding 4f in the core leaves false steps in formation energy from one lanthanide to the next. The energy above the hull mostly cancels these steps. A frozen 4f shell overstates the lanthanides' contraction. In our r²SCAN tests against measured cells, insulators' volumes were typically 2% too large with Pr or Nd and 1 to 2% too small with Dy to Tm, against 0.5% too large with Y, La or Lu.", "The gap in r²SCAN is usually too narrow, but the 4f levels that are left out, above all Pr's and Tb's, can really lie inside a wide gap, and make the real one narrower still."], "values": {"formation_energy_eV_per_atom": -1.729, "energy_above_hull_meV_per_atom": 0, "band_gap_eV": 3.1, "gap_is_direct": true, "least_direct_gap_eV": 3.1, "density_g_per_cm3": 4.15, "volume_Å3_per_atom": 23.6, "magnetic_order_without_4f_moments": "none", "dimensions_of_bonding": 3, "is_polar": false, "nearest_neighbours_Å": {"Si–S": 2.11, "Nd–S": 2.89, "Nd–Br": 3.06}, "neighbours": {"Nd1": "8 S (4 at 2.89 to 2.90 and 4 at 3.29 to 3.32 Å) and 1 Br at 3.06 Å", "Nd2": "8 S at 2.92 to 3.08 Å and 1 Br at 3.38 Å", "Si": "4 S (3 at 2.11 and 1 at 2.12 Å) [SiS₄ tetrahedron, angles 106 to 114°]", "S1": "1 Si at 2.11 Å and 3 Nd (1 at 2.92, 1 at 3.29 and 1 at 3.32 Å)", "S2, S3 and S4": "1 Si at 2.11 to 2.12 Å and 3 Nd at 2.89 to 3.08 Å", "Br": "3 Nd (1 at 3.06 and 2 at 3.38 Å)"}, "shortest_distances_of_other_pairs_Å": {"Nd–Si": 3.62}, "lowest_mixture_of_other_formulas": [{"formula": "Nd4Si3S12", "space_group": "P2_1/c", "share_of_atoms": 0.905, "formation_energy_eV_per_atom": -1.666, "structure_is_by_analogy": true}, {"formula": "NdBr3", "space_group": "Cmcm", "share_of_atoms": 0.095, "formation_energy_eV_per_atom": -2.177, "structure_is_from": "the Materials Project"}], "energy_above_that_mixture_meV_per_atom": -14}, "measured": ["Measured at an unlisted temperature: a = 15.614 Å, b = 7.660 Å, c = 10.853 Å and β = 97.66° (Hatscher and Urland, Zeitschrift für anorganische und allgemeine Chemie 628, 608, 2002; COD 1535133). The relaxed volume is 2.7% larger. In the measured cell, the relaxed fractional coordinates put every atom within 0.05 Å of its measured place.", "Measured: density 4.261 g/cm³ (single crystal, calculated from the X-ray cell).", "Measured: volume 22.97 Å³/atom (diffraction)."], "structure": {"cell": {"a": 15.751, "b": 7.724, "c": 10.954, "beta": 97.38}, "sites": [["Nd", "4e", 0, 0.1098, 0.25], ["Nd", "8f", 0.1959, 0.3782, 0.6844], ["Si", "8f", 0.1599, 0.0343, 0.0299], ["S", "8f", 0.0666, 0.1566, 0.5485], ["S", "8f", 0.1454, 0.2485, 0.1446], ["S", "8f", 0.1483, 0.0944, 0.8403], ["S", "8f", 0.2165, 0.4289, 0.4151], ["Br", "4e", 0, 0.5053, 0.25]], "relaxed_in": "r²SCAN", "before_relaxation": {"source": "a measured one from the Crystallography Open Database", "space_group": "C2/c", "cell": {"a": 15.614, "b": 7.66, "c": 10.853, "beta": 97.66}, "sites": [["Nd", "4e", 0, 0.1128, 0.25], ["Nd", "8f", 0.1949, 0.3796, 0.6826], ["Si", "8f", 0.1592, 0.0348, 0.0284], ["S", "8f", 0.0658, 0.159, 0.545], ["S", "8f", 0.1444, 0.2502, 0.1431], ["S", "8f", 0.148, 0.0954, 0.8376], ["S", "8f", 0.2162, 0.4293, 0.4146], ["Br", "4e", 0, 0.5095, 0.25]]}}, "notes_on_the_results": {"notes": ["DFT reaches this structure both by itself and after a learned potential has taken the relaxation's first steps. No distortion of lower symmetry was looked for, except any that an order of spins or orbitals brings, so the crystal may be unstable against one.", "Through its 8 S and 1 Br, Nd1 shares edges with 8 Nd and 4 Si, and corners with 2 Nd. Through its 8 S and 1 Br, Nd2 shares faces with 2 Nd, edges with 4 Nd and 3 Si, and corners with 4 Nd and 2 Si. Through its 4 S, Si shares edges with 5 Nd, and corners with 2 Nd.", "The formation energy is relative to double hcp Nd, diamond Si, orthorhombic S₈ and solid Br₂.", "The relaxed crystal is itself among the listed phases, one from the Materials Project, and the Materials Project or the COD lists a sample in its space group.", "No moments survive from a start with parallel spins.", "The band gap is direct, at Γ. The conduction bands are as low at a point near k = (0.17, 0, 0.44), to within 0.01 eV. Here k is in the reciprocal axes of the conventional cell."]}, "run_times": {"relaxation_and_ground_state": ["The learned potential PET-OMat, first guess at the structure, which DFT may not use (28 atoms): 9 s on 4 vCPUs (Intel Xeon).", "Our DFT code, r²SCAN single point, 3 runs (28 atoms): from 11 s (18 k-points, spin-polarised) to 13 s (72 k-points) on 16 vCPUs (AMD EPYC), summing to 37 s.", "Our DFT code, r²SCAN relaxation, 2 runs (28 atoms): 9 s (15 k-points, 5 steps) and 15 s (18 k-points, 7 steps) on 16 vCPUs (AMD EPYC).", "Our DFT code, r²SCAN single point with band energies, 3 runs (28 atoms, 18 k-points): from 13 s (bands at 10 k-points) to 20 s (bands at 38 k-points) on 16 vCPUs (AMD EPYC), summing to 47 s.", "Together these used 29 vCPU-minutes."]}}